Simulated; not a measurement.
{"formula": "PtAu2Sn3", "space_group": "R-3c", "property": "Mössbauer parameters", "of": {"nucleus": "119Sn"}, "method": {"name": "r²SCAN", "program": "dft", "known_error": "In our tests its isomer shifts missed 27 measured ones by 0.12 mm/s on average, and its splittings were typically a quarter off, and too large for tin(II)."}, "notes": ["The parameters are for atoms at rest. Velocities are for the γ ray of 23.87 keV. The splitting has the sign of eQVzz, for the excited level's tabulated quadrupole moment Q of −132 mb (Stone, IAEA, INDC(NDS)-0833, 2021).", "The isomer shift is against CaSnO₃ or SnO₂, from the density at the nucleus by a straight line that is fitted to the measured shifts of 27 sites. How well it ranks similar crystals hasn't been tested.", "Spin–orbit coupling is left out, which can move the gradients at and beside Pt, Au and Sn. In our tests it moved some heavy elements' by next to nothing, and Bi's in Bi₂Se₃ by over half."], "structure": {"cell": {"a": 7.343, "c": 16.856}, "sites": [["Pt", "6b", 0, 0, 0], ["Au", "12c", 0, 0, 0.1687], ["Sn", "18e", 0.3447, 0, 0.25]], "relaxed_in": "r²SCAN", "starting_structure": "a calculated one from the Alexandria database"}, "values": {"sites": {"Sn": {"isomer_shift_mm_per_s": 2.09, "quadrupole_splitting_mm_per_s": 0.56, "Vzz_1e21_V_per_m2": -6.71, "asymmetry": 0.1, "Vzz_axis": "at 25° to its shortest bond (to Pt)"}}}, "ground_state": {"method": "r²SCAN", "program": "dft", "energy_above_hull_meV_per_atom": 19, "magnetic_order": "none"}, "notes_on_the_results": {"notes": ["By Löwdin's projections, Sn's valence shell holds 1.62 s and 2.65 p electrons, of which the p orbital along the axis of Vzz holds 0.90 electrons, and the two across it 0.87 each on average. These counts move charge from anions to cations, so they compare only between sites with like neighbours, and to about 0.03 electron. In our tests an imbalance of under 0.2 electron followed the gradient poorly. In a few test crystals an s electron was worth about +3.6 mm/s of shift, and a p electron −0.4."]}, "run_times": {"this_property": ["r²SCAN single point with electric field gradients (12 atoms, 9×9×9 k-mesh): 19 s on 16 vCPUs (Intel Xeon).", "r²SCAN single point with electric field gradients (12 atoms, 7×7×7 k-mesh): 34 s on 4 vCPUs (Intel Xeon).", "r²SCAN single point (12 atoms, 7×7×7 k-mesh): 32 s on 4 vCPUs (Intel Xeon).", "Together these used 9.5 vCPU-minutes."]}}